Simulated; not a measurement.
{"formula": "Zr2Ti3Ge4", "space_group": "P2_1/c", "property": "plasma frequency and Fermi velocity", "method": {"name": "r²SCAN", "program": "The DFT code and BoltzTraP2 26.3.1", "known_error": "In our tests on 28 metals, its plasma frequencies missed the measured ones by 13% in the median and were mostly too high, most of all in the magnets Fe and FeSn, at 1.7 and 2.6 times the measured."}, "notes": ["BoltzTraP2 interpolated the bands from 1469 irreducible k-points. The sums over the Fermi surface are at 300 K, without spin–orbit coupling. The plasma frequency is Drude's, unscreened. All electrons are taken to have one mean free path λ, which isn't calculated. Correlations that make electrons heavier are left out."], "values": {"plasma_frequency_eV": 2.52, "rms_fermi_velocity_1e5_m_per_s": 2.59, "resistivity_times_mean_free_path_1e-16_ohm_m2": 21.5, "lowest_plasma_frequency_eV": 2.1, "highest_plasma_frequency_eV": 2.8, "resistivity_times_mean_free_path_along_best_axis_1e-16_ohm_m2": 17.8, "resistivity_times_mean_free_path_along_worst_axis_1e-16_ohm_m2": 29.4}, "structure": {"cell": {"a": 6.944, "b": 6.932, "c": 6.779, "beta": 109.82}, "sites": [["Zr", "4e", 0.3108, 0.1724, 0.4412], ["Ti", "2a", 0, 0, 0], ["Ti", "4e", 0.2494, 0.6729, 0.2548], ["Ge", "4e", 0.0067, 0.1319, 0.6358], ["Ge", "4e", 0.4189, 0.5386, 0.6505]], "relaxed_in": "r²SCAN", "starting_structure": "a calculated one from the Alexandria database"}, "ground_state": {"method": "r²SCAN", "program": "dft", "energy_above_hull_meV_per_atom": 0, "magnetic_order": "none"}, "notes_on_the_results": {"notes": ["The plasma frequency is 2.80 eV at 12° from a, 2.60 along b and 2.10 at 12° from the normal to the ab plane, with a root mean square of 2.52. On their own k-mesh, these sums have 0.62 states per eV and atom at the Fermi level.", "The resistivity times λ is 17.8 × 10⁻¹⁶ Ω m² at 9° from a, 20.3 along b and 29.4 at 9° from the normal to the ab plane, with a harmonic mean of 21.5."]}, "run_times": {"this_property": ["r²SCAN single point with band energies, 8 runs (18 atoms, 150 k-points): from 19 s (bands at 75 k-points) to 67 s (bands at 734 k-points) on 16 vCPUs (AMD EPYC), summing to 6.2 min.", "BoltzTraP2, band interpolation and Boltzmann transport, 4 runs (18 atoms, 8 bands): from 3 s (75 irreducible k-points) to 9 s (1,469 irreducible k-points) on 4 vCPUs (AMD EPYC), summing to 19 s.", "Together these used 1.7 vCPU-hours."]}}